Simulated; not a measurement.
{"formula": "Co3Rh3Pt2", "space_group": "Pmmm", "property": "magnetocrystalline anisotropy and orbital moments", "method": {"name": "r²SCAN with spin–orbit coupling, in the projected form, by second variation, summed by tetrahedra", "program": "dft", "known_error": "On 20 ferromagnetic metals in our tests, given their measured structures and orders, it had the measured easy direction for 16 and the anisotropy constant within a factor of two for 10, but another order can reverse its sign. r²SCAN has no unique form for spins that can tilt. On 60 random magnets with small cells, in the DFT code but with smearing, older PAW data and coarser k-meshes, the spin–orbit part in its multicollinear form, which we trust less, differed from the projected form's by a median of 21%, and had the other sign for 6. In the projected form, second variation came within 10% of self-consistent runs for 56 of the 58 of those that had both."}, "notes": ["The anisotropy field is 2K/M, the magnetic hardness is √(K/μ₀M²), and the bound on the energy product is for a coercivity as large as that field.", "With so heavy an element, second variation can be a third off a self-consistent result.", "The anisotropy is for 0 K, and includes the dipolar energy. We haven't tested the orbital moments against measurements.", "An element's sites are numbered as they come in the structure.", "The remaining notes are on the crystal's structure and ground state.", "r²SCAN puts the magnetic metals Cr, Fe and Co too low in energy beside many of their compounds, so one that has been made can seem unstable, most of all where that element is among its competing phases.", "The magnetic orders were compared without spin–orbit coupling, which is strong on Rh, and can change which is lowest.", "r²SCAN can give a metal moments that are too large, or that the real one lacks, and can choose the wrong order."], "values": {"anisotropy_constant_MJ_per_m3": 0.46, "anisotropy_energy_meV_per_magnetic_atom": 0.1, "easy_axis": "a", "hard_axis": "b", "direction_is_clear_of_the_k_point_error": true, "anisotropy_field_T": 1.2, "magnetic_hardness_parameter": 0.76, "bound_on_the_energy_product_kJ_per_m3": 200, "spin_magnetisation_T": 1.0, "orbital_moments_μB": {"spins along a": {"Co1": 0.095, "Co2": 0.082, "Rh1": 0.053, "Rh2": 0.075, "Rh3": 0.065, "Pt": 0.045}, "spins along c": {"Co1": 0.096, "Co2": 0.063, "Rh1": 0.044, "Rh2": 0.074, "Rh3": 0.056, "Pt": 0.058}}}, "structure": {"cell": {"a": 3.755, "b": 3.797, "c": 7.504}, "sites": [["Co", "1a", 0, 0, 0], ["Co", "2r", 0, 0.5, 0.2443], ["Rh", "1c", 0, 0, 0.5], ["Rh", "1f", 0.5, 0.5, 0], ["Rh", "1h", 0.5, 0.5, 0.5], ["Pt", "2s", 0.5, 0, 0.2454]], "relaxed_in": "r²SCAN", "starting_structure": "a calculated one from the Alexandria database"}, "ground_state": {"method": "r²SCAN", "program": "dft", "energy_above_hull_meV_per_atom": 29, "magnetic_order": "ferromagnetic"}, "notes_on_the_results": {"notes": ["Spin–orbit coupling is added to the collinear state by second variation. In r²SCAN the spin moments within atomic spheres are Co1 2.19, Co2 2.22, Rh1 0.76, Rh2 0.90, Rh3 0.79, Pt 0.31 μB. The magnetic atoms are taken to be those of Co1 and Co2.", "The easiest direction is a. Spins along c cost 0.102 meV per magnetic atom more, and along b, the hardest, 1.614. The barrier between the first two is K = 0.46 MJ/m³, to within about 0.09 from the k-points and how they are summed.", "In meV per magnetic atom, the energy along c less that along a is made of +0.087 from spin–orbit coupling in second variation with smearing, +0.024 from removing the smearing and −0.010 from the dipolar fields between the atoms (without a sample's shape). Half the change in each element's spin–orbit energy is Co −0.021, Rh +0.060, Pt +0.148. That splits what two elements cause together equally between them, and would add up to the first part if second order were exact. Here the shares add up to +0.188, which is far from it, so they are at best a rough guide to which element causes the anisotropy.", "Orbital moments are means over a site's atoms, projected on orthogonalised (Löwdin) atomic orbitals, in second variation, and positive where parallel to the atom's spin.", "The dipolar part is summed over the spin density of the run without spin–orbit coupling. It leaves out each atom's field on itself, taking an atom to be all the points that lie nearest to it. With touching spheres as the atoms, it would be −0.009 meV per magnetic atom, in place of −0.010.", "In its projected form, r²SCAN sees the spin density only along the direction that is being tested, so a tilt of the spins away from that direction has no exchange field.", "The finest k-mesh has 13,230 points. The directions' energies are summed on it by tetrahedra, which have no smearing but converge more slowly with the k-mesh. The density, the spin and orbital moments and the elements' shares have a Gaussian smearing of 0.1 eV. The PAW data and the cutoff, of 627 eV, are the defaults of the DFT code."]}, "run_times": {"this_property": ["r²SCAN single point (8 atoms, 490 k-points, spin-polarised): 1.8 min on 4 vCPUs (Intel Xeon).", "NumPy and SciPy, dipolar sum over the spin density: 8 s on 4 vCPUs (Intel Xeon).", "r²SCAN single point with force-theorem magnetic anisotropy, continued from the converged state, 2 runs (8 atoms, 490 k-points, spin-polarised): 17 min (3,920-point k-mesh for the non-self-consistent bands) and 41 min (13,230-point k-mesh for the non-self-consistent bands) on 4 vCPUs (Intel Xeon).", "Together these used 4.0 vCPU-hours."]}}